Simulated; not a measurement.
{"formula": "SrCu(TeO3)2", "space_group": "C2/c", "property": "relaxed structure and formation energy", "method": {"name": "r²SCAN", "program": "our DFT code", "known_error": "On oxides and halides in our tests, it missed measured formation enthalpies by 0.07 eV per atom and volumes by 1% on average. Its competing phases and elements may have used any of our builds. Put on one zero, their energies agreed within 0.13 meV per atom in nine of ten, but about one magnetic run in fifty ended in another state."}, "notes": ["A learned potential took the relaxation's first steps, and DFT finished it. No distortion of lower symmetry was looked for, except any that an order of spins or orbitals brings, so the crystal may be unstable against one.", "The values with spin–orbit coupling rest on a further run, with no atom moved and the spins started along c. All the others leave it out. In our tests on six compounds, our DFT code and VASP differed by 0.01 eV per atom on average in the coupling's effect on the formation energy.", "The hull is built from a list of measured and predicted phases of these elements, in the same method. Most of those were relaxed by a learned potential and then loosely by DFT, which in a few left the potential's cell as it was.", "In our tests the cohesive energies of 22 transition metals missed by 0.4 eV per atom on average, and a compound carries its elements' errors in proportion.", "A label such as O1 counts that element's sites, in the structure's order.", "The formation energy is relative to fcc Sr (ferromagnetic in r²SCAN, unlike the real metal; the moments lower that metal by about 8 meV per Sr atom), fcc Cu, trigonal Te and O₂ molecules.", "r²SCAN binds monovalent Cu in oxides too weakly against divalent Cu and the metal, by about 0.1 eV for each Cu atom in our test against measurement. So it makes Cu₂O unstable against CuO and Cu, though the real one is stable.", "Its gap is called direct or indirect in the zone of the magnetic cell, which is twice as large as the crystal's primitive cell and folds its bands.", "r²SCAN can choose the wrong magnetic order, or give one to a crystal that really has none."], "caution": "Some of these results are doubtful; see the notes after them.", "structure": {"cell": {"a": 8.232, "b": 5.334, "c": 15.075, "beta": 89.92}, "sites": [["Sr", "4e", 0, 0.0612, 0.25], ["Cu", "4a", 0, 0, 0], ["Te", "8f", 0.1548, 0.5017, 0.089], ["O", "8f", 0.0473, 0.1896, 0.6057], ["O", "8f", 0.0317, 0.2918, 0.4229], ["O", "8f", 0.1995, 0.4281, 0.2054]], "relaxed_in": "r²SCAN", "before_relaxation": {"source": "a calculated one from the Open Quantum Materials Database", "space_group": "C2/c", "cell": {"a": 7.991, "b": 5.309, "c": 15.094, "beta": 90.08}, "sites": [["Sr", "4e", 0, 0.0532, 0.25], ["Cu", "4a", 0, 0, 0], ["Te", "8f", 0.1532, 0.4983, 0.0892], ["O", "8f", 0.037, 0.1917, 0.6059], ["O", "8f", 0.0449, 0.2914, 0.4231], ["O", "8f", 0.1958, 0.427, 0.2074]]}}, "values": {"formation_energy_eV_per_atom": -1.51, "energy_above_hull_meV_per_atom": 51, "cohesive_energy_eV_per_atom": 4.24, "band_gap_eV": 1.78, "gap_is_direct": false, "least_direct_gap_eV": 1.81, "density_g_per_cm3": 5.04, "volume_Å3_per_atom": 16.55, "magnetic_order": "antiferromagnetic", "kind_of_order_is_decided_in_this_method": true, "net_moment_μB_per_formula_unit": 0.0, "formation_energy_with_spin_orbit_eV_per_atom": -1.5, "band_gap_with_spin_orbit_eV": 1.78, "dimensions_of_bonding": 3, "is_polar": false, "nearest_neighbours_Å": {"Te–O": 1.84, "Cu–O": 1.93, "Sr–O": 2.58}, "neighbours": {"Sr": "8 O at 2.58 to 2.89 Å", "Cu": "4 O (2 at 1.93 and 2 at 1.96 Å) [CuO₄ square]", "Te": "3 O (1 at 1.84, 1 at 1.89 and 1 at 1.91 Å) [TeO₃ trigonal pyramid]", "O1": "1 Te at 1.89 Å, 1 Cu at 1.93 Å (Te–O–Cu 116°) and 1 Sr at 2.58 Å", "O2": "1 Te at 1.91 Å, 1 Cu at 1.96 Å (Te–O–Cu 115°) and 1 Sr at 2.89 Å", "O3": "1 Te at 1.84 Å and 2 Sr at 2.64 and 2.66 Å"}, "shortest_distances_of_other_pairs_Å": {"Sr–Cu": 3.78}, "lowest_mixture_of_other_formulas": [{"formula": "SrTe2O5", "space_group": "P2_1/c", "share_of_atoms": 0.8, "formation_energy_eV_per_atom": -1.747, "structure_is_by_analogy": true}, {"formula": "CuO", "space_group": "C2/c", "share_of_atoms": 0.2, "formation_energy_eV_per_atom": -0.771, "structure_is_from": "the Materials Project"}], "energy_above_that_mixture_meV_per_atom": 41}, "measured": ["Measured on SrCuTe2O6 (P4132): volume 16.17 Å³/atom (diffraction)."], "notes_on_the_results": {"notes": ["Through its 8 O, Sr shares edges with 2 Cu and 2 Te, and corners with 4 Sr and 4 Te. Through its 4 O, Cu shares edges with 2 Sr, and corners with 4 Te. Through its 3 O, Te shares an edge with 1 Sr, and corners with 2 Sr and 2 Cu.", "The crystal lies 51 meV per atom above another structure of this formula, in space group P4_132. That structure has a formation energy of −1.561 eV per atom and 16.3 Å³ per atom, and is listed with 120 atoms in its primitive cell. On its own mesh of k-points, that structure's gap is 1.6 eV in r²SCAN (a full calculation may find another magnetic order, and a gap that differs by about 1 eV). The Materials Project or the COD lists a sample in that space group.", "Without a U, the gap in r²SCAN of a compound with moments on an open d shell can be several times too narrow."]}, "run_times": {"relaxation_and_ground_state": ["The learned potential PET-MAD, first guess at the structure, which DFT may not use (20 atoms): 19 s on 4 vCPUs (Intel Xeon).", "Our DFT code, r²SCAN single point, 5 runs (20 atoms): from 11 s (32 k-points, light settings) to 21 s (32 k-points, spin-polarised) on 4 vCPUs (AMD EPYC), summing to 86 s.", "Our DFT code, r²SCAN single point, 15 runs (spin-polarised): from 6 s (20 atoms, 42 k-points, light settings) to 79 s (40 atoms, 64 k-points) on 16 vCPUs (AMD EPYC), summing to 5.8 min.", "Our DFT code, r²SCAN relaxation (20 atoms, 32 k-points, spin-polarised, 7 steps): 12 s on 16 vCPUs (AMD EPYC).", "Our DFT code, r²SCAN single point with band energies, 3 runs (40 atoms, spin-polarised): from 25 s (12 k-points, bands at 12 k-points) to 95 s (64 k-points, bands at 67 k-points) on 16 vCPUs (AMD EPYC), summing to 3.5 min.", "Our DFT code, r²SCAN+SOC single point with band energies (40 atoms, 12 k-points, bands at 12 k-points): 93 s on 16 vCPUs (AMD EPYC).", "Together these used 3.1 vCPU-hours."]}}